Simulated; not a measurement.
{"formula": "V4WCr3", "space_group": "Pmmm", "property": "magnetic moments under pressure", "method": {"name": "r²SCAN, from cells of slightly less and more volume with the shape and atoms relaxed, at 0 K", "program": "dft", "known_error": "In our tests of r²SCAN on three strongly magnetic metals, the net moment's fall with pressure was within 12% of the measured one in two of them, but three times too small in YFe₂, and in 29 crystals whose d ln m/d ln V was 1 or more, another meta-GGA found no magnetic order in half, and typically differed by a factor of two in the rest."}, "notes": ["r²SCAN can give V, Cr or Mn moments that are too large, or that the real metal lacks, and may then make it far too soft. In one test, on ten metals in which a third or more of the atoms were of those elements and had at least 1 μB, three bulk moduli were 24 to 43% below the measured ones, and the rest within 18%.", "The values leave out spin–orbit coupling.", "The remaining notes are on the crystal's structure and ground state.", "r²SCAN puts the magnetic metals Cr, Fe and Co too low in energy beside many of their compounds, so one that has been made can seem unstable, most of all where that element is among its competing phases.", "r²SCAN can give a metal moments that are too large, or that the real one lacks, and can choose the wrong order."], "structure": {"cell": {"a": 2.972, "b": 4.202, "c": 8.424}, "sites": [["V", "1a", 0, 0, 0], ["V", "1c", 0, 0, 0.5], ["V", "2r", 0, 0.5, 0.2604], ["W", "1f", 0.5, 0.5, 0], ["Cr", "1h", 0.5, 0.5, 0.5], ["Cr", "2s", 0.5, 0, 0.2565]], "relaxed_in": "r²SCAN", "starting_structure": "a calculated one from the Alexandria database"}, "values": {"log_moment_slope_with_log_volume": 6.45, "hydrostatic_bulk_modulus_GPa": 148}, "ground_state": {"method": "r²SCAN", "program": "dft", "energy_above_hull_meV_per_atom": 56, "magnetic_order": "ferrimagnetic"}, "notes_on_the_results": {"notes": ["With 2% less and more volume (steps of 0.02 in ln V), and the shape and atoms relaxed, in the same magnetic order, the pressure changes by +3.09 and −2.81 GPa, which is a bulk modulus of 148 GPa. Each 1% of volume changes a by 0.30%, b by 0.27% and c by 0.44%.", "The integral of the spin density's size, which is 1.05 μB per atom, changes by −13.48% when squeezed and by +12.31% when stretched, so d ln m/d ln V is 6.45. The net moment changes by −0.184 and +0.168 μB per formula unit."]}, "run_times": {"this_property": ["r²SCAN relaxation in a fixed cell, 8 runs (8 atoms, 840 k-points, spin-polarised): from 16 s (1 step) to 48 s (3 steps) on 16 vCPUs, summing to 4.5 min."]}}